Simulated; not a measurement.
{"formula": "Ba3Lu4O9", "space_group": "R32", "property": "point defect", "of": {"defect": "Zr on Lu's site", "site": ["Lu", "6c", 0, 0, 0.2819]}, "method": {"name": "r²SCAN supercell at one k-point, searched from several starting structures in PBEsol, corrected for its size, and set against HSE06's band edges", "program": "VASP 6.6.1, with our DFT code for the band edges and the permittivity, and pydefect 0.10.1 for the correction", "known_error": "Twenty donors' levels were 0.15 eV from measured ones on average, but the seven deeper than 0.1 eV were 0.4 off and the worst 1.4; formation energies were 0.5 eV off for Schottky and Frenkel pairs, nearly all in halides, and a like calculation of neutral oxygen vacancies was 0.8 eV off."}, "notes": ["Charges from +1 to −1 were calculated, in a supercell of 64 atoms whose images lie 10.8 Å apart. There, at one mean-value k-point, away from Γ, VASP relaxed nine defect structures with PBEsol, and then, with r²SCAN, the best at each charge that the defect held. A relaxation stops, often at its first step in the second functional, once it is predicted to gain under 4 meV more in the first or 8 meV in the second, and that gain is counted. One that runs out of steps may have up to 50 meV left. The size correction (after Kumagai and Oba) uses a static permittivity of 21 to 58 by axis.", "The remaining notes are on the crystal's structure and ground state.", "The gap in r²SCAN is typically 20 to 30% too narrow, by our tests."], "caution": "Some of these results are doubtful; see the notes after them.", "values": {"host_band_gap_eV": 4.7, "stable_charges": [1, 0], "transition_levels": [{"charges": "+1/0", "above_valence_band_eV": 4.21, "below_conduction_band_eV": 0.49}], "formation_energy_with_fermi_level_at_valence_band_top_eV": {"+1": -3.51, "0": 0.69}, "formation_energy_with_fermi_level_in_mid_gap_eV": -1.16, "growth_for_these_energies": {"favours_the_defect": "most", "chemical_potentials_from_elements_at_0_K_eV": {"Zr": -1.34, "Lu": -1.36}, "in_equilibrium_with": ["elemental Ba", "solid BaLu₂O₄ from the Materials Project", "solid Ba₂ZrO₄ from the Materials Project"]}, "unpaired_electrons": {"+1": 0, "0": 1}, "capture_of_a_carrier": {"charge_before": 0, "captures": "hole", "zero_phonon_line_eV": 4.21, "relaxation_energy_eV": 0.61, "mean_phonon_energy_meV": 46, "huang_rhys_factor": 13.2, "classical_barrier_to_nonradiative_capture_eV": 5.27, "emission_peak_if_radiative_eV": 3.6, "emission_width_at_300_K_eV": 0.47}}, "structure": {"cell": {"a": 5.999, "c": 24.889}, "sites": [["Ba", "3a", 0, 0, 0], ["Ba", "6c", 0, 0, 0.4183], ["Lu", "6c", 0, 0, 0.157], ["Lu", "6c", 0, 0, 0.2819], ["O", "9d", 0.5498, 0, 0], ["O", "18f", 0.0121, 0.4611, 0.4436]], "relaxed_in": "r²SCAN", "starting_structure": "a calculated one from the Open Quantum Materials Database"}, "ground_state": {"method": "r²SCAN", "program": "our DFT code", "energy_above_hull_meV_per_atom": 8, "magnetic_order": "none"}, "notes_on_the_results": {"notes": ["The perfect crystal gains by a distortion that a defect or a carrier set off in another calculation, so it is probably unstable at 0 K, and these numbers are for the undistorted form.", "Aligned by the mean electrostatic potential, HSE06's valence-band top lies 0.97 eV below r²SCAN's, and its conduction-band bottom 0.16 eV above r²SCAN's, whose gap is 3.57 eV with the supercell's settings. Unless it is said below, a deep level stays put while those edges move, so its depth changes by that edge's shift.", "At a charge of +1, it has 6 O at 2.08 to 2.15 Å, where Lu had 6 O at 2.17 to 2.24 Å. At a charge of 0, with one unpaired electron and 52% of the atoms' spin on two Ba, it has 6 O at 2.08 to 2.15 Å, where Lu had 6 O at 2.17 to 2.24 Å.", "At a charge of 0 the defect can capture a hole from the valence-band top, which frees 4.21 eV. The atoms then move, by 2.6 amu^½ Å in mass-weighted distance, and give 0.61 eV to phonons, so the emission peaks at 3.60 eV. Of that relaxation, 0.28 eV is the correction for the cell's size, mostly for the ions' polarisation beyond it. The motion and its forces are only those within the cell. By the forces that set off that motion, the phonons' mean energy is 46 meV, and so the Huang–Rhys factor is 13. That makes the band 0.40 eV wide at half its height in the cold, and 0.47 eV at 300 K. The two states' parabolas cross 5.3 eV up, which is the classical barrier to capture without light. Any error in HSE06's gap passes into these energies. Stiff modes rule the phonons' mean energy, so the Huang–Rhys factor is a lower bound. In our tests in GaN, this method's emission peaks were 0.15 to 0.9 eV too low.", "It didn't settle on every site, so a lower one may have been missed. Where Zr has a partly filled d or f shell, its levels are less sure, since r²SCAN misplaces such a shell. Not every starting structure settled in the search for a distortion that traps an electron at a charge of +1, so a lower state at a charge of 0 may have been missed. At a charge of −1 the extra electrons spread widely from each of the search's usual starting structures that settled in PBEsol, whose conduction band lies too low. So four distorted starting structures were relaxed again at a k-point where that band lies 0.05 eV higher. None gave a settled structure with those electrons localised in the gap. A DX centre isn't ruled out.", "These further numbers aren't settled. At a charge of 0 the search for a trapped electron found one that is bound by 0.02 eV, but its atoms hadn't come to rest. The distortion that traps the electron costs 0.97 eV, so that its light would peak at 3.70 eV.", "O₂ is taken as no richer than at 1000 K and 1 bar, and all else is at 0 K. With the Fermi level less than 3.51 eV above the valence-band top its energy is below zero, so it would form until it had pushed the Fermi level back.", "Only the nearest neighbours are listed, so longer bonds may be left out. HSE06 often makes so wide a gap too narrow, by a few tenths of an eV or, in the widest, by over 2 eV, so levels may lie further from one edge or both than is given, and one just inside the true gap may be missed. The edges' error also passes into the formation energies of charged states, and of those with a shallow or localised carrier.", "The remaining notes are on the crystal's structure and ground state.", "The crystal lies 8 meV per atom above another structure of this formula, one from the Materials Project in space group R3."]}, "run_times": {"this_property": ["Our DFT code, r²SCAN single point (16 atoms, 49 k-points): 8 s on 4 vCPUs (AMD EPYC).", "Our DFT code, HSE06 single point with band energies (16 atoms, 25 k-points, bands at 4 k-points): 2.3 min on 16 vCPUs (Intel Xeon).", "Our DFT code, r²SCAN single point with band energies (16 atoms, 108 k-points, bands at 4 k-points): 12 s on 4 vCPUs (AMD EPYC).", "Our DFT code, r²SCAN DFPT Γ-point phonons, permittivity and Born charges with their ground state (16 atoms, 49 k-points, further k-points of its own for the field's response): 56 s on 16 vCPUs (AMD EPYC).", "pydefect, finite-size charge corrections, 13 runs: 2 to 3 s each on 4 vCPUs (AMD EPYC), summing to 37 s.", "Its runs, timed or not, include those on the perfect crystal, and any on an element, but not those behind its hull of competing phases."]}}